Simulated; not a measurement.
{"material": "amorphous Zr₈₅Ta₉La₆ oxide", "nominal_atomic_percent": {"La": 1.99, "O": 66.83, "Ta": 2.99, "Zr": 28.19}, "how_its_cells_were_made": "The learned potential PET-MAD-S 1.6 cooled 6 melts of about 100 atoms (starting temperature 3800 to 4300 K) at 83 to 94 K/ps, with its pressure corrected to DFT's, to 45% of their starting temperature, and then to 300 K in a few ps. VASP, in r²SCAN+rVV10 without spin, then relaxed each glass's atoms and volume at 0 K. Springs kept the hot anions from pairing. So fast a quench leaves more disorder than a real glass has, and the composition may really crystallise or unmix.", "cell": "Number 2 of 6. One cell's values scatter about the glass's.", "atoms_in_the_cell": {"La": 3, "O": 68, "Ta": 3, "Zr": 28}, "structure": {"method": "A learned potential's quench, last relaxed in r²SCAN+rVV10 by our DFT code.", "cubic_cell_side_angstrom": 10.876, "positions_angstrom": {"La": [[5.02, 2.63, 6.75], [8.75, 3.04, 8.35], [1.2, 8.21, 0.34]], "O": [[6.46, 1.8, 8.64], [9.98, 9.26, 7.57], [3.45, 9.42, 10.83], [8.61, 9.66, 9.99], [5.86, 2.82, 4.64], [2.41, 0.47, 2.1], [5.47, 0.38, 5.78], [1.01, 9.32, 2.52], [1.17, 5.73, 10.78], [2.18, 7.01, 3.11], [4.02, 1.07, 0.16], [4.66, 7.5, 7.74], [9.69, 1.81, 1.93], [6.15, 9.33, 0.12], [8.77, 9.27, 4.93], [6.59, 5.78, 4.96], [4.75, 1.19, 2.76], [5.8, 8.52, 5.26], [8.18, 1.16, 5.05], [1.11, 2.37, 1.1], [8.04, 7.04, 0.5], [2.35, 2.92, 3.68], [9.14, 1.53, 10.27], [4.5, 5.05, 6.56], [1.23, 1.2, 9.2], [8.92, 0.74, 7.85], [6.68, 1.16, 0.31], [4.98, 6.59, 0.43], [1.22, 7.19, 7.43], [10.11, 7.2, 9.45], [8.87, 4.32, 4.01], [4.16, 5.09, 3.61], [0.17, 3.78, 9.57], [10.39, 7.26, 1.82], [6.64, 10.23, 2.56], [3.04, 8.19, 5.75], [3.02, 7.14, 9.79], [9.47, 4.24, 0.94], [0.53, 0.33, 6.72], [7.02, 4.12, 7.35], [9.4, 9.93, 2.15], [3.13, 10.19, 7.43], [4.96, 3.52, 1.2], [10.63, 2.96, 5.37], [7.98, 7.03, 6.82], [7.13, 5.17, 2.01], [4.11, 9.05, 2.68], [8.0, 7.69, 2.92], [2.5, 4.54, 1.56], [5.04, 10.13, 8.9], [10.08, 4.99, 7.3], [6.77, 6.85, 9.14], [2.59, 10.82, 4.89], [0.32, 4.77, 2.74], [0.56, 8.93, 5.05], [2.36, 5.02, 8.36], [7.07, 9.47, 7.72], [2.95, 3.33, 10.38], [2.44, 2.63, 6.63], [0.2, 10.4, 0.18], [1.29, 9.52, 9.01], [9.72, 6.66, 4.38], [7.42, 2.37, 2.67], [1.63, 5.35, 5.29], [10.74, 0.74, 4.08], [7.36, 3.65, 10.46], [5.1, 4.65, 9.5], [3.83, 1.85, 8.66]], "Ta": [[2.3, 5.21, 3.42], [0.51, 4.11, 0.79], [8.14, 2.33, 0.8]], "Zr": [[1.39, 9.23, 6.88], [9.28, 2.33, 3.86], [0.39, 0.4, 1.93], [2.57, 9.09, 3.86], [5.2, 2.63, 10.23], [10.2, 8.54, 3.48], [1.57, 1.62, 5.13], [7.86, 8.98, 1.29], [2.03, 2.93, 8.6], [8.52, 8.06, 8.53], [3.02, 6.38, 6.78], [0.42, 5.81, 8.73], [6.24, 5.88, 7.24], [10.47, 10.77, 9.17], [9.55, 10.74, 6.04], [9.1, 5.84, 2.39], [4.77, 10.42, 1.46], [7.01, 10.83, 9.25], [5.01, 9.55, 6.76], [6.05, 4.44, 3.55], [6.31, 0.87, 3.96], [6.69, 5.63, 0.04], [3.19, 2.36, 1.81], [7.48, 7.66, 4.91], [4.78, 8.11, 9.81], [10.44, 4.99, 5.33], [3.42, 5.31, 10.59], [3.0, 10.86, 9.37]]}}, "density": {"method": "The volume that VASP's r²SCAN+rVV10 gave after the learned potential's quench.", "known_error": "It was 4% from the measured density (root mean square) in 45 oxide glasses and dense films.", "g_per_cm3": 5.94}, "thermal_conductivity": {"method": "Calculated by the harmonic theory of Allen and Feldman, in r²SCAN+rVV10 without spin, by our plane-wave PAW DFT code. That relaxed the cell's atoms again at its volume, to 0.003 eV/Å, and found its force constants by perturbation theory, at 500 eV and Γ. They were interpolated to 4×4×4 wavevectors, with the long-ranged forces of the Born charges. A mode's diffusivity sums its couplings to the others by the heat flux, and we gave that sum's delta function a Gaussian's standard deviation of 1.1 meV, which is four spacings of the lower half of the modes. The modes have Bose–Einstein statistics, and the structure is frozen at every temperature. Anharmonicity, the long free paths of sound waves, any electrons' heat and a film's interfaces are left out.", "known_error": "It usually reads low, and it failed its check on films. For about 55 bulk oxide glasses at room temperature, it gave a median 0.8 of the measured value, and 0.65 to 1.1 for eight in ten. About a quarter of those were measured as diffusivities, which we multiplied by our own heat capacities. For 19 oxide and nitride films the median was 0.8 too, but that range was 0.5 to 1.6, and it predicted the changes between one laboratory's films no better than assuming none. In–Zn and In–Ga–Zn oxides read 0.45 to 0.75, and no oxide of Hf or Zr could be checked. Other temperatures are nearly unchecked, and the cold values can be much lower still, as Si₃N₄'s was at 100 K.", "at_300_k_w_per_m_k": 0.97, "along_x_y_and_z_at_300_k_w_per_m_k": [0.941, 0.989, 0.979], "by_temperature_w_per_m_k": {"100 K": 0.468, "150 K": 0.662, "200 K": 0.802, "250 K": 0.9, "300 K": 0.97, "400 K": 1.05, "500 K": 1.1, "600 K": 1.13}}, "dielectric_response": {"method": "Perturbation theory in r²SCAN+rVV10 by our DFT code, on a shifted 2×2×2 mesh, with the ions' part from the harmonic modes at Γ. One soft mode can dominate that part in a cell.", "known_error": "These weren't themselves checked against measurements. In 356 oxide cells both constants were a median 2% above those of a method in VASP, whose static constant erred by about 25% against measured oxides. That one was 1.6 to 1.8 times too high for five of nine films with much La or Zr, and only 0.4 to 0.6 of the four highest measured constants, those of Nb₂O₅, SrTa₂O₆, LaLuO₃ and a bismuth borate.", "electronic_dielectric_constant": 4.71, "static_dielectric_constant": 29.7, "mean_born_charges_e": {"La": 4.45, "O": -2.58, "Ta": 5.88, "Zr": 5.17}}, "run_times": ["r²SCAN+rVV10 relaxation, perturbation theory with a field and Allen–Feldman sums in our DFT code (102 atoms): 590 s on 16 vCPUs (AMD EPYC)."]}